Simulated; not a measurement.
{"formula": "Bi2O3", "space_group": "P2_1/c", "property": "point defect", "of": {"defect": "Cr on Bi's site", "site": ["Bi", "4e", 0.2103, 0.5943, 0.0732]}, "method": {"name": "r²SCAN supercell at one k-point, searched from several starting structures in PBEsol, corrected for its size, and set against HSE06's band edges", "program": "VASP 6.6.1, with our DFT code for the band edges and the permittivity, and pydefect 0.10.1 for the correction", "known_error": "Twenty-nine levels of Ti to Cu, nearly all in tetrahedral semiconductors, were 0.2 eV from measured ones on average, but both in gaps of over 3.5 eV were 0.8 too high; formation energies were 0.5 eV off for Schottky and Frenkel pairs, nearly all in halides, and a like calculation of neutral oxygen vacancies was 0.8 eV off."}, "notes": ["The band edges are HSE06's, by our DFT code, 3.3 eV apart. Aligned by the mean electrostatic potential, HSE06's valence-band top lies 0.45 eV below r²SCAN's, and its conduction-band bottom 0.18 eV above r²SCAN's, whose gap is 2.71 eV with the supercell's settings. These values leave out spin–orbit coupling, which narrows the ground state's gap by 0.24 eV. Unless it is said below, a deep level stays put while those edges move, so its depth changes by that edge's shift.", "Only the nearest neighbours are listed, so longer bonds may be left out.", "The remaining notes are on the crystal's structure and ground state.", "With spin–orbit coupling a gap in r²SCAN is usually too narrow, so it needn't be nearer the real one than the gap without."], "caution": "Some of these results are doubtful; see the notes after them.", "structure": {"cell": {"a": 9.309, "b": 7.342, "c": 10.114, "beta": 102.54}, "sites": [["Bi", "4e", 0.073, 0.1275, 0.1643], ["Bi", "4e", 0.2103, 0.5943, 0.0732], ["Bi", "4e", 0.2909, 0.1152, 0.9335], ["Bi", "4e", 0.4149, 0.5958, 0.8189], ["O", "4e", 0.0712, 0.1324, 0.825], ["O", "4e", 0.2163, 0.5614, 0.5748], ["O", "4e", 0.2217, 0.0466, 0.3434], ["O", "4e", 0.2683, 0.1966, 0.6136], ["O", "4e", 0.3068, 0.6419, 0.2838], ["O", "4e", 0.4187, 0.6481, 0.0304]], "relaxed_in": "r²SCAN", "starting_structure": "a calculated one from the Materials Project"}, "values": {"stable_charges": null, "transition_levels": null, "formation_energy_with_fermi_level_at_valence_band_top_eV": null, "formation_energy_with_fermi_level_in_mid_gap_eV": null}, "ground_state": {"method": "r²SCAN", "program": "our DFT code", "energy_above_hull_meV_per_atom": 10, "magnetic_order": "none"}, "notes_on_the_results": {"notes": ["Charges from +3 to +1 were calculated, in a supercell of 80 atoms whose images lie 11.9 Å apart. There, at one mean-value k-point, away from Γ, VASP relaxed 16 defect structures with PBEsol, and then, with r²SCAN, the best at each charge that the defect held. A relaxation stops, often at its first step in the second functional, once it is predicted to gain under 4 meV more in the first or 8 meV in the second, and that gain is counted. One that runs out of steps may have up to 50 meV left. The size correction (after Kumagai and Oba) uses a static permittivity of 22 to 86 by axis. Of three sites it is on the one that is lowest at a charge of +3, by 0.80 and 0.99 eV in PBEsol. Its other charges were started only there, and on another site its levels may differ. Of the four sites that Bi has, only three were calculated.", "The defect's levels aren't settled, since at a charge of +1 a run didn't finish or didn't settle.", "The study goes on without counting those runs of the defect, so none of the numbers below is settled. As the Fermi level rises through the gap, the defect's charge goes from +3 to +2, then +1, then 0. (+3/+2) lies 1.45 eV above the valence-band top and 1.88 eV below the conduction-band bottom. (+2/+1) lies 1.78 eV above the valence-band top and 1.55 eV below the conduction-band bottom. (+1/0) isn't settled: at a charge of 0, a further electron may well be held like the one before it, but this method can't show by how much. It isn't known whether the defect can turn negative.", "At a charge of +3, it has 4 O at 1.60 to 1.70 Å, where Bi had 5 O at 2.11 to 2.57 Å (of which 1 O is now 3.33 Å away), and lies 0.8 Å off the site, and one O atom has moved 2.7 Å off its site. At a charge of +2, with one unpaired electron and 83% of the atoms' spin on one Cr, it has 4 O at 1.61 to 1.78 Å, where Bi had 5 O at 2.11 to 2.57 Å (of which 1 O is now 3.30 Å away), and lies 0.8 Å off the site, and one O atom has moved 2.9 Å off its site. At a charge of +1, with two unpaired electrons and 91% of the atoms' spin on one Cr, it has 4 O at 1.65 to 1.87 Å, where Bi had 5 O at 2.11 to 2.57 Å (of which 1 O is now 3.23 Å away), and lies 0.7 Å off the site, and one O atom has moved 2.5 Å off its site.", "Formation energy, not settled: 1.70 eV with the Fermi level in mid-gap (−3.09 eV at the valence-band top and 3.48 eV or less at the conduction-band bottom), under the conditions of growth that favour the defect most, with chemical potentials, counted from the elements at 0 K, of −2.97 eV for Cr and 0.00 eV for Bi, in equilibrium with elemental Bi and solid Bi₁₂CrO₂₀ (structure by analogy). Where the energy is below zero, the defect would form until it had moved the Fermi level.", "At a charge of +1 the defect can capture a hole from the valence-band top, which frees 1.78 eV. Its luminescence isn't settled, since its levels aren't, so these numbers are only for information. The atoms then move, by 5.0 amu^½ Å in mass-weighted distance, and give 1.04 eV to phonons, so the emission peaks at 0.74 eV. Of that relaxation, 0.30 eV is the correction for the cell's size, mostly for the ions' polarisation beyond it. The motion and its forces are only those within the cell. By the forces that set off that motion, the phonons' mean energy is 63 meV, and so the Huang–Rhys factor is 16. That makes the band 0.60 eV wide at half its height in the cold, and 0.66 eV at 300 K. The two states' parabolas cross 0.13 eV up, which is the classical barrier to capture without light. Any error in HSE06's gap passes into these energies.", "At a charge of +1 at least one starting structure didn't settle, or rearranged the whole cell, and is left out. Where Cr has a partly filled d or f shell, its levels are less sure, since r²SCAN misplaces such a shell.", "The remaining notes are on the crystal's structure and ground state.", "The crystal lies 10 meV per atom above another structure of this formula, a measured one (COD 1526458) in space group P2_1/c too but with its atoms arranged differently.", "The ground state's band edges weren't searched for again with spin–orbit coupling, so its gap with that may be too wide.", "Without spin–orbit coupling, a wide gap in r²SCAN of an oxide of Bi is typically within about 10% of the measured edge of absorption."]}, "run_times": {"this_property": ["Our DFT code, r²SCAN single point, 2 runs (40 atoms): 8 s (18 k-points) and 15 s (60 k-points) on 16 vCPUs (AMD EPYC).", "Our DFT code, HSE06 single point with band energies (40 atoms, 18 k-points, bands at 3 k-points): 5.5 min on 32 vCPUs (AMD EPYC).", "Our DFT code, r²SCAN single point with band energies (40 atoms, 36 k-points, bands at 4 k-points): 13 s on 16 vCPUs (AMD EPYC).", "Our DFT code, r²SCAN DFPT Γ-point phonons, permittivity and Born charges with their ground state (40 atoms, 24 k-points, further k-points of its own for the field's response): 4.1 min on 16 vCPUs (AMD EPYC).", "Our DFT code, r²SCAN DFPT Γ-point phonons with their ground state (40 atoms, 90 k-points): 15 min on 16 vCPUs (AMD EPYC).", "pydefect, finite-size charge corrections, 17 runs: 2 to 3 s each on 4 vCPUs (AMD EPYC), summing to 40 s.", "Its runs, timed or not, include those on the perfect crystal, and any on an element, but not those behind its hull of competing phases."]}}